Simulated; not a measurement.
{"formula": "K3VO3Se", "space_group": "P2_1/m", "property": "orbital make-up of the electronic states", "method": {"name": "r²SCAN, with Löwdin's projections of the states", "program": "our DFT code", "known_error": "In our tests on 61 crystals, our DFT code and VASP agreed within 0.05 eV on a centre and 1 point on a share nine times in ten, but another choice of orbitals often changes a share by 10 to 60% of itself, and typically moves a centre by 0.1 eV, or by 0.3 for an early metal's d and 0.7 for a metal's p."}, "notes": ["Our DFT code projects the states on free atoms' orbitals, made orthogonal by Löwdin's method, and our own script averages over energy, so counts and shares are approximate.", "A shell's centre is the mean energy of the middle 80% of its filled states, over all its element's atoms, and its marks are the means around their 10% and 90% points. Its count includes its share of the bonds, so a formally empty shell has one too.", "What a shell has below the lowest energy that is counted, as in the 2s bands of N, O and F, is left out, so its count can be short.", "Energies are from the valence-band top, and states are counted down to −12 eV, or −17 for K 3p. A shell may have gaps between its marks, so its centre is a mean and needn't be a level. Weight in a distant band can pull a mark far out, and the centre too.", "The shares of the highest filled and the lowest empty state are means over any states that are degenerate with them. Those within 0.3 eV can differ, since a flatter band nearby can outweigh that state.", "The rest of the states lies in shells that aren't named, such as most elements' outer s, or in no orbital, as between the atoms. Most metals' empty p shells aren't projected on, so their neighbours' counts and shares take in part of that weight.", "These states are calculated without spin–orbit coupling, which would split Se 4p.", "The remaining notes are on the crystal's structure and ground state.", "In a chromate or an alkali metal's vanadate, the gap in r²SCAN can be too wide, as four were by 15 to 23% in our tests."], "structure": {"cell": {"a": 6.875, "b": 5.905, "c": 8.976, "beta": 105}, "sites": [["K", "2e", 0.1852, 0.25, 0.0313], ["K", "2e", 0.2792, 0.25, 0.4813], ["K", "2e", 0.7385, 0.25, 0.2315], ["V", "2e", 0.8056, 0.25, 0.7104], ["O", "2e", 0.6964, 0.25, 0.5187], ["O", "4f", 0.0531, 0.5163, 0.2359], ["Se", "2e", 0.549, 0.25, 0.844]], "relaxed_in": "r²SCAN", "starting_structure": "a calculated one from the Open Quantum Materials Database"}, "values": {"filled_shells": {"K 3p": {"electrons_per_atom": 6.0, "centre_eV": -12.62, "lower_mark_eV": -12.8, "upper_mark_eV": -12.4}, "V 3d": {"electrons_per_atom": 3.1, "centre_eV": -3.29, "lower_mark_eV": -3.7, "upper_mark_eV": -2.1}, "O 2p": {"electrons_per_atom": 4.9, "centre_eV": -2.55, "lower_mark_eV": -3.7, "upper_mark_eV": -1.2}, "Se 4p": {"electrons_per_atom": 5.0, "centre_eV": -0.76, "lower_mark_eV": -1.8, "upper_mark_eV": -0.1}}, "shares_within_0.3_eV_of_the_valence_band_top_percent": {"Se 4p": 80, "O 2p": 14, "V 3d": 2, "the rest": 4}, "shares_within_0.3_eV_of_the_conduction_band_bottom_percent": {"V 3d": 66, "O 2p": 22, "Se 4p": 4, "the rest": 8}, "shares_of_the_highest_filled_state_percent": {"Se 4p": 82, "O 2p": 14, "V 3d": 2, "the rest": 2}, "shares_of_the_lowest_empty_state_percent": {"V 3d": 66, "O 2p": 20, "Se 4p": 3, "the rest": 12}}, "ground_state": {"method": "r²SCAN", "program": "our DFT code", "energy_above_hull_meV_per_atom": 0, "magnetic_order": "none"}, "notes_on_the_results": {"notes": ["The highest energy at which K 3p holds most of the states is −12.43 eV, and the next band begins 1.45 eV above that."]}, "run_times": {"this_property": ["Our DFT code, r²SCAN single point with density of states (16 atoms, 60 k-points, 630-point k-mesh for the density of states): 57 s on 16 vCPUs (Intel Xeon)."]}}